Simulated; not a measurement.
{"step": "SiH2OH* → SiHOH* + H*", "face": "Mo₃Si(110)", "about": "Part of a network of reactions for the thermal atomic layer deposition of Mo3Si on itself. The slab was cut from the crystal at rev-vdW-DF2's lattice (a = 4.891 Å), and is 6.7 Å thick, with its lowest 44% of atoms held and Si outermost. In rev-vdW-DF2 it had the lowest surface energy of 15 endings of 5 low-index faces that aren't polar, each in its smallest cell, at chemical potentials midway between those of the film's equilibria with its two neighbouring solids. In rev-vdW-DF2's tests of this slab with Cl, CO and an adatom, a finer k-mesh than the energies' moved an energy of adsorption by up to 0.008 eV (0.5%), a wider cell (where the site was the same) by 0.005 eV (0.3%), and more held layers by 0.05 eV (3.1%), where the percentages are of those energies' mean size.", "method": "Plane-wave PAW DFT in our DFT code. rev-vdW-DF2 made the structures and vibrations, from starts that learned potentials proposed, and r²SCAN+rVV10, optB88-vdW and RPBE are single points on those structures. optB88-vdW is close kin to rev-vdW-DF2, so their agreement shows little, and RPBE has no dispersion, so it binds large fragments too weakly. A star marks what is adsorbed. Each fragment is alone in its cell on a clean face, where a film that grows is crowded and rough. Energies are electronic, with no zero-point energy unless they say so. The slab is Mo48Si24, with its lowest 32 atoms held, in a cell of 1.35 nm² by 22.5 Å, with a dipole correction. Its k-mesh is 2×2 shifted for structures and 3×3 shifted for energies, which are extrapolated from a Gaussian smearing of 0.2 eV. Each energy had a search for lower electronic states. rev-vdW-DF2's also tested for a magnet, and the other methods have spin only where it found one. Wavenumbers are with the slab held still, so by the reduced mass the stretch of a bond to one of its atoms is too low, by up to about half where that atom is much the lighter. Reactants and products are each at their lowest found, and apart, from runs that aren't among those timed here. Atoms count as bonded within 1.22 times the sum of their covalent radii plus 0.1 Å, and hollows of different stacking aren't told apart.", "search": "The learned potential PET-MAD began 18 scans and 40 guesses with the bonds half made, and refined the lowest, which it also tried at 24 other places. Another learned potential climbed from 32 copies of the lowest tops. DFT tried 2 of the lowest paths, and a lower one may exist. Moves between sites and conformers are taken to be faster than the step. One calculator jumped between all these structures, which is the likely cause of any warning on its trajectory's energy.", "known_errors": ["Against 15 barriers of small molecules on Ru, Rh, Ir and NiAl, derived from measurements (three are those of functionals that match molecular beams, one of them RPBE), the mean absolute error was 0.41 eV (46% of the mean size) in rev-vdW-DF2, 0.50 (55%) in r²SCAN+rVV10, 0.35 (39%) in optB88-vdW and 0.16 (18%) in RPBE. On average rev-vdW-DF2 put the 7 from the gas 0.56 eV (77%) too low, the 5 splittings on the surface 0.29 eV (31%) too low and the 3 recombinations 0.28 eV (22%) too high. In rev-vdW-DF2, 29 differences between them of over 0.2 eV (0.87 on average) were 58% off, and 86% had the right sign. So rev-vdW-DF2 missed our pass mark (0.2 eV and 25%, with differences under 50% off and 85% right in sign). RPBE met it. Trends between faces are barely tested. No measured case had a halogen, a precursor or a large ligand, or was on Mo or a silicide.", "A random 162 steps were searched again on PET-MAD alone, about three times as hard and from another seed. In rev-vdW-DF2 its top was over 0.1 eV lower (about 14% of a typical barrier) in 24, and that much higher in 11. Only 10 of the lower ones were converged saddles that lead to the products, and those were at most 0.5 eV lower.", "As a test of the program alone, VASP made r²SCAN+rVV10 single points on the same structures for 1099 steps of smaller fragments without spin. Its barriers differed from our DFT code's by a mean 0.004 eV (0.6% of their mean size), and by at most 0.03."], "outcome": "The top is a saddle that was converged on DFT's forces, with a negative curvature along its mode. DFT relaxations from its two sides gave the structures before and after it. Those could stop at 0.05 eV/Å, so either may be a shelf and no true minimum.", "top_above_the_reactants_eV": {"rev-vdW-DF2": 0.09, "r²SCAN+rVV10": 0.12, "optB88-vdW": 0.09, "RPBE": 0.09, "range": "0.03 eV, of values near zero (0.03 eV without RPBE)"}, "reaction_energy_eV": {"rev-vdW-DF2": 0.09, "r²SCAN+rVV10": 0.13, "optB88-vdW": 0.11, "RPBE": 0.12, "range": "0.04 eV, 36% of their mean size (0.04 eV without RPBE)", "signs": "agree"}, "rates": {"about": "By transition-state theory, at kT/h over the highest in free energy of the top and the two sides, with no tunnelling, diffusion or count of equivalent paths. Where two fragments meet, a constant is per site, and is to be multiplied by both coverages. The adsorbate's atoms vibrate harmonically on a rigid slab, with imaginary modes and those under 50 cm⁻¹ raised to that, which understates the entropy of what is loosely bound.", "°C": [200, 300, 400], "forward": {"rev-vdW-DF2_zero_point_change_to_the_top_eV": -0.05, "rev-vdW-DF2_prefactor_over_the_top_at_300_°C_per_s": "8.0e+12", "log10_rate_constant_per_s": {"rev-vdW-DF2": [11.9, 12.2, 12.3], "r²SCAN+rVV10": [11.5, 11.8, 12.0], "optB88-vdW": [11.7, 12.0, 12.2], "RPBE": [11.6, 11.9, 12.1], "range": [0.4, 0.4, 0.3], "range_without_RPBE": [0.4, 0.4, 0.3]}}, "backward": "In every method its free energy only falls, so it's at the theory's ceiling of kT/h, about 1e13 per s."}, "in_rev-vdW-DF2": {"apart": {"SiH2OH*": "Si to 2 Mo and 2 Si; H to 1 Mo (×2)", "H*": "H to 3 Mo", "SiHOH*": "Si to 2 Mo and 2 Si; H to 1 Mo"}, "along_the_path": {"before": {"eV_against_the_top_on_the_structures_mesh": -0.09, "parting_Si3–H4_Å": 1.76, "bonded": "Si to 2 Mo and 2 Si; H to 1 Mo (×2)"}, "top": {"eV_against_the_top_on_the_structures_mesh": 0.0, "parting_Si3–H4_Å": 2.32, "bonded": "Si to 2 Mo and 2 Si; H to 1 Mo (×2)"}, "after": {"eV_against_the_top_on_the_structures_mesh": -0.03, "parting_Si3–H4_Å": 2.67, "bonded": "Si to 2 Mo and 2 Si; H to 1 Mo and 1 Si; H to 1 Mo"}}, "at_the_top": {"bonds_to_the_slab_Å": {"Si3–Mo(s)": [2.42, 2.5], "Si3–Si(s)": [2.49, 2.62], "H4–Mo(s)": [1.78], "H5–Mo(s)": [1.82]}, "own_bonds_Å": {"O1–H2": 0.97, "O1–Si3": 1.64, "Si3–H5": 1.71}, "bader_charge_e": -0.35, "bader_charges_e": {"O1": -1.37, "H2": 0.58, "Si3": 1.26, "H4": -0.31, "H5": -0.51}, "work_function_eV": {"clean": 4.7, "with_it": 4.46}, "d_band_centre_of_the_bonded_atoms_when_clean_eV": -0.28, "largest_move_of_a_slab_atom_Å": 0.19, "wavenumbers_cm-1": "445i 88 137 164 260 300 303 529 574 811 907 1106 1570 1614 3717", "structure_Å": "O1 0.00 0.00 3.05; H2 -0.18 0.86 3.46; Si3 -0.02 -0.01 1.40; H4 -0.79 2.16 1.15; H5 0.60 -1.60 1.36; Mo(s) 0.47 -1.60 -0.46; Mo(s) -0.31 1.53 -0.44; Si(s) -1.96 -0.69 0.00; Si(s) 2.10 0.61 0.00"}}, "notes": ["In RPBE the top lies below the reactants or the products, so the barrier is only the rise to the higher of those."], "run_times": ["a search for a fragment's poses with the learned potential PET-MAD (77 atoms): 150 s on 16 vCPUs (AMD EPYC).", "a search for a step's saddles with the learned potential PET-MAD (77 atoms): 748 s on 16 vCPUs (AMD EPYC).", "rev-vdW-DF2 search for a saddle and its ends in our DFT code, with the learned potential PET-MAD choosing the steps (77 atoms): 859 s on 16 vCPUs (AMD EPYC).", "rev-vdW-DF2 relaxation of a slab in our DFT code (72 atoms): 31 s on 16 vCPUs (AMD EPYC).", "rev-vdW-DF2 single point on a slab in our DFT code, with a search for lower electronic states, 3 runs (72 to 77 atoms): 19 to 363 s each on 16 vCPUs (AMD EPYC).", "r²SCAN+rVV10 single point on a slab in our DFT code, with a search for lower electronic states, 2 runs (72 to 77 atoms): 95 to 186 s each on 16 vCPUs (AMD EPYC).", "optB88-vdW single point on a slab in our DFT code, with a search for lower electronic states, 2 runs (72 to 77 atoms): 30 to 63 s each on 16 vCPUs (AMD EPYC).", "RPBE single point on a slab in our DFT code, with a search for lower electronic states, 2 runs (72 to 77 atoms): 39 to 55 s each on 16 vCPUs (AMD EPYC).", "searches for saddles and their ends with a learned potential, and not DFT (77 atoms): 17 s on one shared H100.", "rev-vdW-DF2 force constants of an adsorbate by finite differences in our DFT code (77 atoms): 592 s on 16 vCPUs (AMD EPYC)."]}